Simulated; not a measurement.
{"formula": "CuMnIn2Se4", "space_group": "I-42m", "property": "orbital make-up of the electronic states", "method": {"name": "r²SCAN+rVV10, with Löwdin's projections of the states", "program": "our DFT code", "known_error": "In our tests on 61 crystals, our DFT code and VASP agreed within 0.05 eV on a centre and 1 point on a share nine times in ten, but another choice of orbitals often changes a share by 10 to 60% of itself, and typically moves a centre by 0.1 eV, or by 0.3 for an early metal's d and 0.7 for a metal's p."}, "notes": ["Our DFT code projects the states on free atoms' orbitals, made orthogonal by Löwdin's method, and our own script averages over energy, so counts and shares are approximate.", "A shell's centre is the mean energy of the middle 80% of its filled states, over all its element's atoms, and its marks are the means around their 10% and 90% points. Its count includes its share of the bonds, so a formally empty shell has one too.", "Energies are from the Fermi level, and states are counted down to −12 eV, or −17 for In 5s, In 5p and Se 4p. A shell may have gaps between its marks, so its centre is a mean and needn't be a level. Weight in a distant band can pull a mark far out, and the centre too.", "Densities of states are of both spins, and are converged to about 5%, except beside narrow peaks and in dips. Those at the Fermi level are averaged over about 0.1 eV, so beside a steep edge they take in its tail.", "The rest of the states lies in shells that aren't named, such as most elements' outer s, or in no orbital, as between the atoms. Most metals' empty p shells aren't projected on, so their neighbours' counts and shares take in part of that weight.", "These states are calculated without spin–orbit coupling, which would split In 5p and Se 4p.", "The remaining notes are on the crystal's structure and ground state.", "Without a U, r²SCAN+rVV10 can turn an insulating sulfide or selenide with moments into a metal, as r²SCAN did GaV₄S₈ in our tests, though most such metals had no gap in HSE06 either.", "r²SCAN+rVV10 can give a metal moments that are too large, or that the real one lacks, and can choose the wrong order."], "values": {"filled_shells": {"Cu 3d": {"electrons_per_atom": 9.8, "centre_eV": -2.89, "lower_mark_eV": -4.6, "upper_mark_eV": -2.0}, "Mn 3d": {"electrons_per_atom": 5.4, "centre_eV": -4.19, "lower_mark_eV": -5.4, "upper_mark_eV": -2.5}, "In 5s": {"electrons_per_atom": 1.2, "centre_eV": -6.48, "lower_mark_eV": -11.6, "upper_mark_eV": -0.8}, "In 5p": {"electrons_per_atom": 1.5, "centre_eV": null, "lower_mark_eV": null, "upper_mark_eV": -2.8}, "Se 4p": {"electrons_per_atom": 4.7, "centre_eV": -4.69, "lower_mark_eV": -6.8, "upper_mark_eV": -2.4}}, "states_at_the_fermi_level_per_eV_per_atom": 0.43, "mean_states_per_eV_per_atom_in_ranges_from_the_fermi_level": {"−1.5 to 0 eV": 0.093, "−0.3 to 0 eV": 0.29, "0 to 0.3 eV": 0.43, "0 to 1.5 eV": 0.6}, "shares_at_the_fermi_level_percent": {"In 5s": 31, "Se 4p": 28, "Mn 3d": 21, "In 5p": 8, "Cu 3d": 2, "the rest": 11}, "states_at_the_fermi_level_per_eV_per_atom_of_its_element": {"Cu 3d": 0.062, "Mn 3d": 0.71, "In 5s": 0.53, "In 5p": 0.13, "Se 4p": 0.24}}, "structure": {"cell": {"a": 5.998, "c": 11.625}, "sites": [["Cu", "2a", 0, 0, 0], ["Mn", "2b", 0, 0, 0.5], ["In", "4d", 0, 0.5, 0.25], ["Se", "8i", 0.2433, 0.2433, 0.1102]], "relaxed_in": "r²SCAN+rVV10", "starting_structure": "a calculated one from the Alexandria database"}, "ground_state": {"method": "r²SCAN+rVV10", "program": "our DFT code", "energy_above_hull_meV_per_atom": 120, "magnetic_order": "ferromagnetic"}, "notes_on_the_results": {"notes": ["Part of In 5p lies far down, among the s bands, which pull its lower mark down to −14.6 eV, and can pull its centre too, which comes out at −6.76 eV, so neither is given as a value.", "Within 1.5 eV of the Fermi level the density of states, per eV and atom and averaged over about 0.1 eV, is highest (0.98) at +0.90 eV. Within 1.5 eV of the Fermi level it is lowest (0.005) at −1.15 eV."]}, "run_times": {"this_property": ["Our DFT code, r²SCAN+rVV10 single point with density of states (8 atoms, 7×7×7 k-mesh, 13×13×13 k-mesh for the density of states, spin-polarised): 80 s on 16 vCPUs (AMD EPYC)."]}}